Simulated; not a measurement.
{"formula": "Ag7MgF12", "space_group": "R-3", "property": "magnetic moments under pressure", "method": {"name": "r²SCAN, from cells of slightly less and more volume with the shape and atoms relaxed, at 0 K", "program": "dft", "known_error": "In our tests of r²SCAN on three strongly magnetic metals, the net moment's fall with pressure was within 12% of the measured one in two of them, but three times too small in YFe₂, and in 29 crystals whose d ln m/d ln V was 1 or more, another meta-GGA found no magnetic order in half, and typically differed by a factor of two in the rest."}, "notes": ["The remaining notes are on the crystal's structure and ground state.", "Without a U, r²SCAN can turn an insulating oxide or halide with moments into a metal.", "r²SCAN can give a metal moments that are too large, or that the real one lacks, and can choose the wrong order."], "caution": "The crystal's structure or ground state is in some doubt; see the notes after the results.", "values": {"log_moment_slope_with_log_volume": 0.08, "hydrostatic_bulk_modulus_GPa": 22.2}, "structure": {"cell": {"a": 15.442, "c": 5.908}, "sites": [["Ag", "3a", 0, 0, 0], ["Ag", "18f", 0.0766, 0.2457, 0.5075], ["Mg", "3b", 0, 0, 0.5], ["F", "18f", 0.0466, 0.6032, 0.0177], ["F", "18f", 0.0463, 0.9265, 0.6949]], "relaxed_in": "r²SCAN", "starting_structure": "a calculated one from the Alexandria database"}, "ground_state": {"method": "r²SCAN", "program": "dft", "energy_above_hull_meV_per_atom": 103, "magnetic_order": "ferromagnetic", "kind_of_order_is_decided_in_this_method": false}, "notes_on_the_results": {"notes": ["With 2% less and more volume (steps of 0.02 in ln V), and the shape and atoms relaxed, in the same magnetic order, the pressure changes by +0.43 and −0.46 GPa, which is a bulk modulus of 22.2 GPa. Each 1% of volume changes a by 0.31% and c by 0.38%.", "The integral of the spin density's size, which is 0.16 μB per atom, changes by −0.15% when squeezed and by +0.16% when stretched, so d ln m/d ln V is 0.08. The net moment doesn't change.", "The remaining notes are on the crystal's structure and ground state.", "The magnetic order is undecided, since the lowest states are too close to rank with confidence.", "The ground state's Fermi level lies about 0.6 eV below a gap of about 1.5 eV, with 3 holes between them for every 20 atoms."]}, "run_times": {"this_property": ["r²SCAN relaxation in a fixed cell, 7 runs (20 atoms, 250 k-points, spin-polarised): from 33 s (1 step) to 83 s (5 steps) on 16 vCPUs (AMD EPYC), summing to 6.6 min."]}}